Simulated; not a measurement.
{"formula": "La6BiSe5", "space_group": "C2/m", "property": "optical response and colour of a metal", "method": {"name": "r²SCAN+rVV10", "program": "dft", "known_error": "In our tests on 21 metals, its reflectance near 633 nm missed the measured one by 4 percentage points in the median, but by 19 to 28 in copper, TiN and AuAl₂, and in an earlier test by 38 in VN."}, "notes": ["The spectrum is that of independent particles, without local fields or spin–orbit coupling. The free electrons' damping isn't calculated, but taken as 0.1 eV. The transitions between bands are smeared by 0.1 eV, and their lifetimes, which would smooth peaks and dips, are left out.", "A reflectance is a flat surface's at normal incidence, and the colour is that of its mirror reflection in daylight. They and ε are means over polarisations. The film is free-standing and has that mean ε, and the sunlight is AM1.5G. The sphere is far smaller than the wavelength, and a value for a range is a mean over photon energy. The dip is the lowest clear local minimum from 390 to 750 nm, and its place is only rough.", "r²SCAN+rVV10 misplaces the f levels of La, so the transitions from or to them are unreliable.", "The lowest plasmon is taken as the first energy at which ε₁ rises through zero with an ε₂ under 2, or under 5 if that zero is sharp. The strongest peak of energy loss can lie far higher. Over 8 eV ε₁ often grazes zero, so the plasmon can be many eV wide, and another zero could have counted. Its energy hasn't been tested against measurement."], "structure": {"cell": {"a": 7.56, "b": 13.114, "c": 7.568, "beta": 109.6}, "sites": [["La", "4i", 0.2592, 0, 0.7427], ["La", "8j", 0.2409, 0.3275, 0.7396], ["Bi", "2a", 0, 0, 0], ["Se", "2d", 0, 0.5, 0.5], ["Se", "4g", 0, 0.3324, 0], ["Se", "4h", 0, 0.1612, 0.5]], "relaxed_in": "r²SCAN+rVV10", "starting_structure": "a calculated one from the Alexandria database"}, "values": {"unscreened_plasma_energy_of_free_electrons_eV": 3.51, "least_unscreened_plasma_energy_over_polarisations_eV": 3.3, "polarisation_of_plasmon_and_onset": "none, as they are those of the mean ε", "lowest_plasmon_eV": 11.27, "interband_onset_eV": null, "reflectance_percent": {"450 nm": 24, "550 nm": 23, "633 nm": 13, "650 nm": 13}, "permittivity_at_633_nm": {"ε1": 2.2, "ε2": 2.6}, "dip_in_reflectance": {"wavelength_nm": 650, "reflectance_percent": 13}, "interband_ε2": {"0.5 eV": 44, "0.75 eV": 11, "1 eV": 5.0, "1.25 eV": 2.8, "1.5 eV": 2.4, "2 eV": 2.5, "3 eV": 3.3, "5 eV": 6.6}, "colour_CIELAB": {"L*": 53, "a*": -13, "b*": -5, "C*": 14}, "sunlight_absorbed_by_an_opaque_piece_percent": 53, "daylight_through_a_10_nm_film_percent": 64, "width_of_hyperbolic_range_eV": 0.0, "absorption_of_a_small_sphere_in_water_um2_per_um3": {"400 to 700 nm": 18, "700 to 1350 nm": 25}, "mean_interband_ε2_from_800_to_2500_nm": 9.1}, "ground_state": {"method": "r²SCAN+rVV10", "program": "dft", "energy_above_hull_meV_per_atom": 19, "magnetic_order": "none"}, "notes_on_the_results": {"notes": ["The free electrons' plasma energy is 3.51 eV (3.7 nearly perpendicular to the bc plane, 3.6 along b and 3.3 at 5° from c). The mean ε₁ first rises through zero at 1.77 eV, but with an ε₂ of 2.4 that is too damped to count as a plasmon. With such a loss a zero counts only if its width is under a fifth of its energy, and this one's width is 0.38 eV. The lowest zero that is sharp, or has little loss, is the plasmon at 11.27 eV.", "Up to 8 eV, the mean ε₂ of the transitions between bands has local peaks of 5.9 at 2.5 eV, 6.0 at 3.7 eV and 9.6 at 5.3 eV. It is already over 1 at 0.3 eV, the lowest energy that is looked at, so no onset is given. A clear window, in which it stays under 1 just above the plasmon, is looked for only where the plasmon lies under 5 eV.", "Between 0.5 and 5 eV, a small sphere of it in water absorbs with its most prominent peak at 1.51 eV, where its cross-section for each volume is 57 μm² per μm³ and ε is −3.2 + 2.7i. The sphere's plasmon needs ε₁ near −3.5 and a small ε₂.", "From 6.20 eV to 6.38 eV, ε₁ is negative for one polarisation and positive for another, and that is the widest of several such stretches. But to count as hyperbolic it has to be larger in size than ε₂ in both, and no such range is 0.05 eV wide. Within that stretch it comes nearest at 6.28 eV, where ε is −0.14 + 7.3i at 25° from a and 0.39 + 7.2i at 45° from c."]}, "run_times": {"this_property": ["r²SCAN+rVV10 single point with independent-particle optics (12 atoms, 192 k-points, 48-point k-mesh for the optics, 252 bands, k·p interpolation between the k-points): 91 s on 16 vCPUs (AMD EPYC)."]}}